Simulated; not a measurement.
{"formula": "Y6Si2PSe3", "space_group": "C2/m", "property": "optical response and colour of a metal", "method": {"name": "r²SCAN", "program": "dft", "known_error": "In our tests on 21 metals, its reflectance near 633 nm missed the measured one by 4 percentage points in the median, but by 19 to 28 in copper, TiN and AuAl₂, and in an earlier test by 38 in VN."}, "notes": ["The spectrum is that of independent particles, without local fields or spin–orbit coupling. The free electrons' damping isn't calculated, but taken as 0.1 eV. The transitions between bands are smeared by 0.1 eV, and their lifetimes, which would smooth peaks and dips, are left out.", "A reflectance is a flat surface's at normal incidence, and the colour is that of its mirror reflection in daylight. They and ε are means over polarisations. The film is free-standing and has that mean ε, and the sunlight is AM1.5G. The sphere is far smaller than the wavelength, and a value for a range is a mean over photon energy.", "The lowest plasmon is taken as the first energy at which ε₁ rises through zero with an ε₂ under 2, or under 5 if that zero is sharp. The strongest peak of energy loss can lie far higher. Over 8 eV ε₁ often grazes zero, so the plasmon can be many eV wide, and another zero could have counted. Its energy hasn't been tested against measurement."], "values": {"unscreened_plasma_energy_of_free_electrons_eV": 3.23, "least_unscreened_plasma_energy_over_polarisations_eV": 3.0, "polarisation_of_plasmon_and_onset": "in the direction in which the crystal conducts best", "lowest_plasmon_eV": 16.09, "interband_onset_eV": 0.56, "reflectance_percent": {"450 nm": 31, "550 nm": 32, "633 nm": 35, "650 nm": 36}, "permittivity_at_633_nm": {"ε1": 5.2, "ε2": 9.2}, "interband_ε2": {"0.5 eV": 0.91, "0.75 eV": 1.8, "1 eV": 3.8, "1.25 eV": 7.6, "1.5 eV": 10, "2 eV": 8.8, "3 eV": 7.7, "5 eV": 7.0}, "colour_CIELAB": {"L*": 64, "a*": 2, "b*": 3, "C*": 4}, "sunlight_absorbed_by_an_opaque_piece_percent": 63, "daylight_through_a_10_nm_film_percent": 46, "width_of_hyperbolic_range_eV": 0.0, "absorption_of_a_small_sphere_in_water_um2_per_um3": {"400 to 700 nm": 15, "700 to 1350 nm": 6.1}, "mean_interband_ε2_from_800_to_2500_nm": 4.9}, "structure": {"cell": {"a": 17.941, "b": 4.086, "c": 8.233, "beta": 103.8}, "sites": [["Y", "4i", 0.1627, 0, 0.0922], ["Y", "4i", 0.1697, 0, 0.5752], ["Y", "4i", 0.4951, 0, 0.7602], ["Si", "4i", 0.3338, 0, 0.668], ["P", "2a", 0, 0, 0], ["Se", "2c", 0, 0, 0.5], ["Se", "4i", 0.3346, 0, 0.1657]], "relaxed_in": "r²SCAN", "starting_structure": "a calculated one from the Alexandria database"}, "ground_state": {"method": "r²SCAN", "program": "dft", "energy_above_hull_meV_per_atom": 3, "magnetic_order": "none"}, "notes_on_the_results": {"notes": ["The free electrons' plasma energy is 3.23 eV (3.4 along b, 3.3 at 50° from c and 3.0 at 36° from a). The plasmon is given for light polarised in the direction in which the crystal conducts best. That polarisation's ε₁ first rises through zero at 0.81 eV, but with an ε₂ of 6.6 that is too damped to count as a plasmon. The lowest zero that is sharp, or has little loss, is the plasmon at 16.09 eV.", "Up to 8 eV, the mean ε₂ of the transitions between bands has local peaks of 10 at 1.6 eV and 8.3 at 5.6 eV. For light polarised in the direction in which the crystal conducts best, the ε₂ of the transitions between bands first reaches 1 at 0.56 eV. A clear window, in which it stays under 1 just above the plasmon, is looked for only where the plasmon lies under 5 eV.", "At 633 nm, depending on the polarisation, the reflectance runs from 34 to 37%, a contrast of 3 points.", "Between 0.5 and 5 eV, a small sphere of it in water absorbs with its most prominent peak at 0.76 eV, where its cross-section for each volume is 22 μm² per μm³ and ε is −3.0 + 2.7i for the polarisation that absorbs most. By 5 eV that cross-section has risen further, to 42. The sphere's plasmon needs ε₁ near −3.5 and a small ε₂.", "From 6.07 eV to 7.02 eV, ε₁ is negative for one polarisation and positive for another. But to count as hyperbolic it has to be larger in size than ε₂ in both, and no such range is 0.05 eV wide. Within that stretch it comes nearest at 6.48 eV, where ε is −1.1 + 7.4i along b and 1.0 + 7.2i at 37° from a."]}, "run_times": {"this_property": ["r²SCAN single point with independent-particle optics (12 atoms, 240 k-points, 120-point k-mesh for the optics, 177 bands, k·p interpolation between the k-points): 53 s on 16 vCPUs (AMD EPYC)."]}}